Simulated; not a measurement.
{"formula": "Cs3AlTi2O7", "space_group": "C2/c", "property": "relaxed structure and formation energy", "method": {"name": "r²SCAN", "program": "dft", "known_error": "On oxides and halides in our tests, it missed measured formation enthalpies by 0.07 eV per atom and volumes by 1% on average. Its competing phases and elements may have used any of our builds. Put on one zero, their energies agreed within 0.13 meV per atom in nine of ten, but about one magnetic run in fifty ended in another state."}, "notes": ["A learned potential took the relaxation's first steps, and DFT finished it. No distortion of lower symmetry was looked for, except any that an order of spins or orbitals brings, so the crystal may be unstable against one.", "The hull is built from a list of measured and predicted phases of these elements, in the same method. Most of those were relaxed by a learned potential and then loosely by DFT, which in a few left the potential's cell as it was.", "In our tests the cohesive energies of 22 transition metals missed by 0.4 eV per atom on average, and a compound carries its elements' errors in proportion.", "A label such as Cs1 counts that element's sites, in the structure's order.", "The formation energy is relative to bcc Cs, fcc Al, ω-Ti (lower in r²SCAN than its usual form) and O₂ molecules.", "Our list of phases has no other structure of this formula, so none was compared.", "In a wide-gap oxide of Ti, V, Nb, Ta, Mo or W, the gap in r²SCAN is typically 0 to 15% below the measured edge of absorption, by our tests."], "structure": {"cell": {"a": 9.968, "b": 17.187, "c": 7.949, "beta": 128.25}, "sites": [["Cs", "4e", 0, 0.2345, 0.25], ["Cs", "8f", 0.2263, 0.4441, 0.2561], ["Al", "4e", 0, 0.814, 0.25], ["Ti", "8f", 0.1734, 0.3483, 0.7634], ["O", "4e", 0, 0.6021, 0.25], ["O", "8f", 0.1196, 0.1262, 0.9789], ["O", "8f", 0.1374, 0.2428, 0.7305], ["O", "8f", 0.1669, 0.3821, 0.5531]], "relaxed_in": "r²SCAN", "before_relaxation": {"source": "a guess, made by putting other elements into another crystal's structure, and relaxing or resizing it with learned potentials", "space_group": "C2/c", "cell": {"a": 9.933, "b": 17.31, "c": 7.924, "beta": 127.98}, "sites": [["Cs", "4e", 0, 0.2335, 0.25], ["Cs", "8f", 0.2254, 0.444, 0.2537], ["Al", "4e", 0, 0.8131, 0.25], ["Ti", "8f", 0.1731, 0.3489, 0.7629], ["O", "4e", 0, 0.6007, 0.25], ["O", "8f", 0.1199, 0.1275, 0.9792], ["O", "8f", 0.1362, 0.2442, 0.7292], ["O", "8f", 0.1685, 0.3828, 0.5535]]}}, "values": {"formation_energy_eV_per_atom": -2.866, "energy_above_hull_meV_per_atom": 0, "cohesive_energy_eV_per_atom": 5.55, "band_gap_eV": 4.98, "gap_is_direct": false, "least_direct_gap_eV": 5.04, "density_g_per_cm3": 3.93, "volume_Å3_per_atom": 20.57, "magnetic_order": "none", "dimensions_of_bonding": 3, "is_polar": false, "nearest_neighbours_Å": {"Ti–O": 1.73, "Al–O": 1.76, "Cs–O": 2.96}, "neighbours": {"Cs1": "10 O at 3.16 to 3.57 Å", "Cs2": "9 O at 2.96 to 3.55 Å and 1 Al at 3.55 Å", "Al": "4 O at 1.76 Å [AlO₄ tetrahedron]", "Ti": "4 O at 1.73 to 1.87 Å [TiO₄ tetrahedron]", "O1": "2 Ti at 1.87 Å (126° apart) and 4 Cs (2 at 3.27 and 2 at 3.51 Å)", "O2": "1 Al at 1.76 Å, 1 Ti at 1.85 Å (Al–O–Ti 126°) and 4 Cs at 3.30 to 3.57 Å", "O3": "1 Al at 1.76 Å, 1 Ti at 1.84 Å (Al–O–Ti 129°) and 3 Cs (1 at 3.16, 1 at 3.46 and 1 at 3.54 Å)", "O4": "1 Ti at 1.73 Å and 5 Cs at 2.96 to 3.32 Å"}, "shortest_distances_of_other_pairs_Å": {"Al–Ti": 3.21, "Ti–Ti": 3.33, "Cs–Ti": 3.61}, "lowest_mixture_of_other_formulas": [{"formula": "CsAlTiO4", "space_group": "Pna2_1", "share_of_atoms": 0.538, "formation_energy_eV_per_atom": -3.073, "structure_is_by_analogy": true}, {"formula": "Cs2TiO3", "space_group": "Cmce", "share_of_atoms": 0.462, "formation_energy_eV_per_atom": -2.618, "structure_is_by_analogy": true}], "energy_above_that_mixture_meV_per_atom": -3}, "notes_on_the_results": {"notes": ["Through its 4 O, Al shares corners with 4 Ti. Through its 4 O, Ti shares corners with 2 Al and 1 Ti (Ti–O–Ti 126°). That count leaves out Cs.", "The relaxed crystal is itself among the listed phases, one built by analogy with a form of Cs₃AlGe₂O₇.", "No moments survive from a start with parallel spins.", "The band gap is indirect, from the zone-boundary point k = (0.5, 0.5, 0) to Γ. The least direct gap lies at the zone-boundary point k = (0.5, 0.5, 0). Here k is in the reciprocal axes of the conventional cell."]}, "run_times": {"relaxation_and_ground_state": ["The learned potential PET-MAD, first guess at the structure, which DFT may not use (26 atoms): 12 s on 4 vCPUs (AMD EPYC).", "r²SCAN single point, 2 runs (26 atoms): 15 s (3×3×3 k-mesh, spin-polarised) and 18 s (72 k-points) on 16 vCPUs (Intel Xeon).", "r²SCAN relaxation (26 atoms, 3×3×3 k-mesh, 5 steps): 18 s on 16 vCPUs (Intel Xeon).", "r²SCAN single point with band energies, 2 runs (26 atoms, 3×3×3 k-mesh): 31 s (bands at 28 k-points) and 34 s (bands at 67 k-points) on 16 vCPUs (Intel Xeon).", "Together these used 32 vCPU-minutes."]}}